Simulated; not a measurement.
{"formula": "C14H17N3O4", "space_group": "P-1", "property": "effective masses", "method": {"name": "r²SCAN+rVV10 without spin–orbit coupling or phonons, as the bare bands' conductivity masses, averaged over each edge's carriers at 300 K", "program": "The DFT code and BoltzTraP2 26.3.1"}, "notes": ["A carrier's mass is the harmonic mean over directions.", "The distance to the next band is the least at one k-point, among the states within 0.1 eV of the edge.", "A density-of-states mass gives the effective density of states at 300 K, and can lie under the conductivity mass where a band isn't parabolic.", "Values are capped at 50 mₑ. A heavier mass is only rough, and the interpolation's noise can make it far too light.", "Coordinates of k are in the reciprocal axes of the conventional cell.", "The remaining notes are on the crystal's structure and ground state.", "In a crystal of molecules, the gap in r²SCAN+rVV10 was typically 35 to 45% narrower than by G₀W₀ in our tests."], "caution": "Some of these results are doubtful; see the notes after them.", "structure": {"cell": {"a": 7.137, "b": 9.502, "c": 10.129, "alpha": 91.92, "beta": 98.77, "gamma": 107.67}, "sites": [["C", "2i", 0.0578, 0.1831, 0.2236], ["C", "2i", 0.0658, 0.3005, 0.1434], ["C", "2i", 0.0771, 0.9718, 0.8146], ["C", "2i", 0.1731, 0.466, 0.6983], ["C", "2i", 0.1811, 0.2129, 0.3486], ["C", "2i", 0.1931, 0.4403, 0.1921], ["C", "2i", 0.2073, 0.5972, 0.6357], ["C", "2i", 0.2548, 0.4646, 0.8321], ["C", "2i", 0.2741, 0.8716, 0.5234], ["C", "2i", 0.3061, 0.3563, 0.3875], ["C", "2i", 0.3266, 0.7299, 0.7076], ["C", "2i", 0.3774, 0.596, 0.9019], ["C", "2i", 0.4184, 0.7295, 0.8415], ["C", "2i", 0.4426, 0.1341, 0.0914], ["H", "2i", 0.0238, 0.7119, 0.9553], ["H", "2i", 0.081, 0.3626, 0.642], ["H", "2i", 0.1219, 0.8351, 0.2081], ["H", "2i", 0.1115, 0.8339, 0.5133], ["H", "2i", 0.1441, 0.596, 0.5315], ["H", "2i", 0.1785, 0.1254, 0.4145], ["H", "2i", 0.1974, 0.5343, 0.1333], ["H", "2i", 0.2002, 0.9089, 0.995], ["H", "2i", 0.2253, 0.3612, 0.8794], ["H", "2i", 0.3244, 0.7991, 0.2096], ["H", "2i", 0.3235, 0.8077, 0.4522], ["H", "2i", 0.3257, 0.9884, 0.5068], ["H", "2i", 0.4044, 0.3807, 0.4838], ["H", "2i", 0.3478, 0.2013, 0.7278], ["H", "2i", 0.4276, 0.0343, 0.144], ["H", "2i", 0.4463, 0.599, 1.0053], ["H", "2i", 0.4834, 0.6632, 0.3124], ["O", "2i", 0.0726, 0.0736, 0.7417], ["O", "2i", 0.2021, 0.8032, 0.1514], ["O", "2i", 0.3647, 0.8636, 0.6574], ["O", "2i", 0.471, 0.2286, 0.6912], ["N", "2i", 0.2037, 0.9924, 0.9323], ["N", "2i", 0.3129, 0.4693, 0.3114], ["N", "2i", 0.3328, 0.1301, 0.9767]], "relaxed_in": "r²SCAN+rVV10", "starting_structure": "a measured one from the Crystallography Open Database"}, "values": {"electron_mass_mₑ": 3.5, "electron_masses_by_direction_mₑ": {"along [111]": 1.3, "at 10° from a": 12, "at 7° from [01−1]": "over 50"}, "electron_density_of_states_mass_mₑ": 6.5, "effective_density_of_conduction_states_at_300_K_per_cm3": 4.1e+20, "conduction_bottom_at": "zone-boundary point k = (0, 0.5, −0.5)", "distance_to_the_next_conduction_band_eV": 0.1, "hole_mass_mₑ": 30, "hole_masses_by_direction_mₑ": {"at 2° from a": 11, "at 16° from [111]": "over 50", "at 15° from [01−1]": "over 50"}, "hole_density_of_states_mass_mₑ": 13, "effective_density_of_valence_states_at_300_K_per_cm3": 1.2e+21, "valence_top_at": "zone-boundary point k = (0.5, 0, −0.5)", "distance_to_the_next_valence_band_eV": 0.01}, "ground_state": {"method": "r²SCAN+rVV10", "program": "dft", "energy_above_hull_meV_per_atom": 213, "magnetic_order": "none"}, "notes_on_the_results": {"notes": ["Electrons, whose edge lies at the zone-boundary point k = (0, 0.5, −0.5): 1.32 mₑ along [111], 11.6 at 10° from a and 230 at 7° from [01−1], with a harmonic mean of 3.53. Their density-of-states mass, with all bands and valleys, is 6.49 mₑ. At the edge's own wavevector, the next band lies 0.13 eV higher. Among the states within 0.1 eV of the edge, that vertical distance falls to about 0.10 eV.", "Holes, whose edge lies at the zone-boundary point k = (0.5, 0, −0.5): 11.3 mₑ at 2° from a, 150 at 16° from [111] and 260 at 15° from [01−1], with a harmonic mean of 30.4. Their density-of-states mass, with all bands and valleys, is 13.1 mₑ. At the edge's own wavevector, the next band lies 0.10 eV lower. Among the states within 0.1 eV of the edge, that vertical distance falls to about 0.01 eV.", "HSE06 puts the valence top at zone-boundary point k = (0.5, 0, 0), so the holes' masses may differ from these.", "The remaining notes are on the crystal's structure and ground state.", "Its volume ends 9% smaller than in the measured structure from which it began. The calculation leaves out thermal and zero-point expansion."], "on_the_method": {"known_error": "We have no test on crystals of molecules or on bands as narrow as its electrons' and holes', whose masses depend strongly on the functional, and whose real carriers often hop as small polarons."}}, "run_times": {"this_property": ["r²SCAN+rVV10 single point with band energies, 6 runs (76 atoms, 18 k-points): from 16 s (bands at 1 k-point) to 1.9 min (bands at 320 k-points) on 16 vCPUs, summing to 6.0 min.", "BoltzTraP2, band interpolation and Boltzmann transport (76 atoms, 4 bands, 479 irreducible k-points): 4 s on 4 vCPUs (AMD EPYC).", "Together these used 97 vCPU-minutes."]}}